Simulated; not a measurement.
{"formula": "Si", "space_group": "P6_3/mmc", "property": "electronic permittivity and Born charges", "method": {"name": "HSE06 perturbation theory, with the ions held, on the structure from r²SCAN", "program": "dft", "known_error": "In our tests of HSE06 on 19 crystals without moments, the electronic permittivity was typically 2% from the measured one, and at worst 35% too low."}, "notes": ["The Born charges are zero by symmetry.", "The indices and the reflectance, at normal incidence, hold well below the gap and above the vibrations, and the polarisability is by Clausius and Mossotti's relation. A single permittivity is a mean over directions, and the single index and the reflectance follow from the mean electronic permittivity. The principal indices are listed lowest first, and the birefringence is their spread.", "Tensors have x along a and y in the plane of a and b.", "The structure's stability wasn't tested in HSE06."], "caution": "Some of these results are doubtful; see the notes after them.", "values": {"electronic_permittivity": 11.2, "refractive_index": 3.34, "principal_refractive_indices": [3.302, 3.302, 3.424], "birefringence": 0.122, "reflectance_below_the_gap": 0.291, "electronic_polarisability_Å3_per_formula_unit": 3.72, "electronic_permittivity_tensor": [[10.9, 0, 0], [0, 10.9, 0], [0, 0, 11.7]], "born_charges_e": [{"site": "Si", "mean": 0.0}]}, "measured": ["Measured on Si (diamond, Fd-3m): electronic permittivity 11.9 (298 K).", "Measured on Si (Fd-3m): electronic permittivity 11.9 (300 K).", "Measured on Si (Fd-3m): electronic permittivity 11.83 (at 3542 nm, at 0.35 eV, below the gap).", "Measured on Si (Fd-3m): refractive index 3.5 (typical value).", "Measured on Si (Fd-3m): refractive index 3.42 (at 4000 nm).", "Measured on Si (Fd-3m): refractive index 3.4 (rounded)."], "structure": {"cell": {"a": 3.832, "c": 6.341}, "sites": [["Si", "4f", "1/3", "2/3", 0.0631]], "relaxed_in": "r²SCAN", "starting_structure": "a calculated one from the Materials Project"}, "ground_state": {"method": "r²SCAN", "program": "dft", "energy_above_hull_meV_per_atom": 13, "magnetic_order": "none"}, "notes_on_the_results": {"notes": ["Where the gap without exact exchange is narrow or closed, as it is here, HSE06's electronic permittivity can be far off.", "The remaining notes are on the crystal's structure and ground state.", "Another structure of this formula, a measured one (COD 4104917) in space group Fd-3m, lies 13 meV per atom below the crystal.", "At its size, the gap in r²SCAN is typically 20 to 40% too narrow, by our tests, and can be under half the real one."]}, "run_times": {"this_property": ["HSE06 single point (4 atoms, 144 k-points): 9 s on 16 vCPUs (AMD EPYC).", "HSE06 DFPT permittivity and Born charges with their ground state (4 atoms, 144 k-points, 600-point k-mesh for the field's response in a reduced basis, 32-point k-mesh for the exact exchange in that response): 2.4 min on 16 vCPUs (AMD EPYC).", "Together these used 40 vCPU-minutes."]}}